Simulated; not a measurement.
{"material": "V₂C on GaN(000-1)", "family": "contacts to nitride semiconductors", "design": {"semiconductor": "GaN", "face": "(000-1)", "contact": "V2C"}, "name": "V₂C on GaN(000-1)", "semiconductor": "GaN", "semiconductor_face": "(000-1)", "contact": "V2C", "contact_structure": "relaxed from COD 1533881", "contact_space_group": "Pbcn", "spin": "none, so any magnetic order is left out", "terminating_element": null, "segregated_element": null, "method": "Periodic cells of alternating semiconductor and contact, each with two interfaces and its own orientation of the contact, which takes the strain. The learned potential PET-MAD chose each cell's endings and arrangement. Our DFT code then relaxed all but the semiconductor's middle in r²SCAN (PAW, 480 eV). A barrier joins r²SCAN's Fermi level to the bulk's HSE06 band edges through the electrostatic potential in that middle, with spin–orbit coupling in the valence edge. It is the named face's, and the interface energy is the mean of that face's and the opposite one's. The interface energy is against the bulk semiconductor and the strained contact, whose strain energy is the learned potential's, at the chemical potentials given, which are in the middle of any range that is left free, and against the pure element for any added atoms. That with no reservoir has each cell at the potentials that favour it least, of those that the two crystals allow. A relaxation has settled once its forces are under 0.12 eV/Å and the next step promises under 0.03 eV, or once they are under 0.35 eV/Å and two steps have gained under 0.03 eV.", "check_against_measurements": {"summary": "This method failed its comparison with measurements on such contacts. Against published electron barriers of 13 contacts on GaN and AlN, it was 1.16 eV off (root mean square), though studies of n-type and p-type layers differ by more than that among themselves. Within one study, the difference between two contacts was 1.00 eV off, which is worse than the 0.42 eV of predicting none. AlGaN₂, BN, most compounds and interface energies are unchecked. That comparison came before the search was made to favour stoichiometric faces, and a rerun of most of its cases was still worse than predicting none. The calculated gaps of GaN and AlN are 3.15 and 5.61 eV, against a measured 3.43 (Liu et al., MRS Proceedings) and 6.02 (Physical Review B 82, 075208, 2010). So these values are this method's, and aren't known to be a real contact's.", "properties": {}}, "notes": ["with one cell, the barrier is that of the arrangement found, and another search could give a different one", "on this polar face the barrier is rough, as the potential's slope in the semiconductor's middle is followed in a straight line to the face", "every interface is clean and at 0 K; the search lets the outer 3 to 4 Å of each crystal mix, which for a reactive metal can take up most or all of the contact, as that may be only 11 Å thick", "the search is short and can miss the lowest arrangement, and the barriers have no image lowering or band bending", "the k-mesh is shifted to leave out the zone's centre, so states at a band's very edge aren't sampled; a negative barrier means that the Fermi level lies in the band, and its size is rough", "VASP supplied the band edges' small steps from the k-mesh to the true extrema, and the spin–orbit shift", "in choosing the cells, any more or less N than a stoichiometric face has was priced at whichever end of the semiconductor's range of chemical potentials favours it least", "the search could add or remove outer atoms, so the element that meets the contact needn't be the one that usually ends this face"], "caution": "Some of these results are doubtful; see the notes after them.", "electron_barrier_eV": 0.67, "hole_barrier_eV": 2.48, "hse06_band_gap_eV": 3.15, "interface_energy_J_per_m2": 1.19, "interface_energy_with_no_reservoir_J_per_m2": 2.33, "values_are": "means over the cells", "cells_without_a_result": 0, "barrier_standard_error_eV": 0.27, "barrier_standard_error_is": "from the 0.27 eV by which such a contact's cells usually scatter", "chemical_potentials_against_the_elements_eV": {"Ga": -0.65, "N": -0.65, "V": -0.45, "C": -0.9}, "cells": [{"contact_face": "(001)", "contact_strains_percent": [6.0, -3.7], "area_angstrom2": 52.8, "formula": "C20Ga48N54V48", "electron_barrier_eV": 0.67, "hole_barrier_eV": 2.48, "interface_energy_J_per_m2": 1.19, "rough_electron_barrier_at_the_opposite_face_eV": 0.05, "k_mesh": [6, 4, 1], "largest_force_eV_per_angstrom": 0.096, "relaxation_settled": true, "thickest_mixed_layer_angstrom": 1.1, "contact_atoms": 68, "contact_atoms_over_3.6_angstrom_from_the_semiconductors": 38, "structure_from_the_learned_potential": {"lattice_angstrom": [[4.783, 2.761, 0.0], [-4.783, 8.284, 0.0], [-2.33, -1.69, 36.274]], "species": ["V", "V", "V", "V", "V", "V", "V", "V", "C", "C", "C", "C", "V", "V", "V", "V", "V", "V", "V", "V", "N", "N", "N", "N", "N", "V", "V", "Ga", "Ga", "Ga", "Ga", "N", "N", "N", "N", "N", "N", "Ga", "Ga", "Ga", "Ga", "Ga", "Ga", "Ga", "Ga", "N", "N", "N", "N", "N", "N", "Ga", "Ga", "Ga", "Ga", "Ga", "Ga", "N", "N", "N", "N", "N", "N", "Ga", "Ga", "Ga", "Ga", "Ga", "Ga", "N", "N", "N", "N", "N", "N", "Ga", "Ga", "Ga", "Ga", "Ga", "Ga", "N", "N", "N", "N", "N", "N", "Ga", "Ga", "Ga", "Ga", "Ga", "Ga", "N", "N", "N", "N", "N", "N", "Ga", "Ga", "Ga", "Ga", "Ga", "Ga", "N", "N", "N", "N", "N", "N", "Ga", "Ga", "Ga", "Ga", "Ga", "Ga", "N", "N", "N", "N", "N", "N", "V", "V", "V", "V", "V", "V", "C", "C", "C", "N", "C", "V", "V", "V", "V", "V", "V", "V", "V", "C", "C", "C", "C", "V", "V", "V", "V", "V", "V", "V", "V", "C", "C", "C", "C", "V", "V", "V", "V", "V", "V", "V", "V", "C", "C", "C", "C"], "cartesian_positions_angstrom": [[-3.528, 6.869, -14.355], [-1.143, 8.231, -14.365], [1.319, 4.071, -14.358], [-1.124, 2.765, -14.329], [-1.079, 5.526, -13.604], [1.344, 6.87, -13.563], [3.775, 2.703, -13.586], [1.321, 1.411, -13.534], [-0.518, 7.247, -12.772], [-4.028, 7.92, -12.706], [2.016, 3.133, -12.729], [-1.66, 3.807, -12.677], [0.115, 8.926, -11.882], [0.216, 3.541, -11.938], [-2.286, 7.496, -11.777], [2.654, 4.815, -11.772], [0.077, 6.272, -11.158], [-2.242, 4.764, -11.047], [2.563, 2.081, -11.091], [0.119, 0.515, -11.024], [-0.297, 9.78, -10.146], [-1.577, 6.33, -10.119], [-3.028, 8.857, -10.1], [1.701, 6.076, -10.09], [3.142, 3.705, -10.098], [-1.274, 8.25, -9.82], [1.267, 4.188, -9.967], [-1.581, 6.324, -8.094], [1.574, 0.939, -8.122], [3.212, 3.697, -8.114], [1.572, 6.4, -8.121], [-0.005, 5.492, -7.44], [1.594, 2.757, -7.526], [-1.559, 8.268, -7.588], [-3.198, 5.498, -7.512], [0.014, 0.06, -7.441], [3.132, 5.496, -7.406], [0.095, 9.332, -8.071], [-0.149, 3.624, -8.118], [1.592, 8.274, -5.499], [-1.582, 8.279, -5.527], [3.182, 5.518, -5.46], [0.004, 5.512, -5.478], [0.003, 0.018, -5.47], [1.594, 2.766, -5.514], [0.001, 9.206, -4.912], [-3.169, 9.204, -4.908], [1.588, 6.446, -4.88], [-1.599, 6.444, -4.908], [3.184, 3.675, -4.882], [0.003, 3.673, -4.882], [0.0, 9.204, -2.917], [-3.188, 9.204, -2.917], [1.594, 6.443, -2.917], [-1.594, 6.443, -2.917], [3.188, 3.682, -2.917], [0.0, 3.682, -2.917], [1.594, 8.284, -2.277], [-1.594, 8.284, -2.277], [3.188, 5.522, -2.277], [0.0, 5.522, -2.277], [0.0, 0.0, -2.277], [1.594, 2.761, -2.277], [1.594, 8.284, -0.32], [-1.594, 8.284, -0.32], [3.188, 5.522, -0.32], [0.0, 5.522, -0.32], [0.0, 0.0, -0.32], [1.594, 2.761, -0.32], [0.0, 9.204, 0.32], [-3.188, 9.204, 0.32], [1.594, 6.443, 0.32], [-1.594, 6.443, 0.32], [3.188, 3.682, 0.32], [0.0, 3.682, 0.32], [0.0, 9.204, 2.277], [-3.188, 9.204, 2.277], [1.594, 6.443, 2.277], [-1.594, 6.443, 2.277], [3.188, 3.682, 2.277], [0.0, 3.682, 2.277], [1.594, 8.284, 2.917], [-1.594, 8.284, 2.917], [3.188, 5.522, 2.917], [0.0, 5.522, 2.917], [0.0, 0.0, 2.917], [1.594, 2.761, 2.917], [1.596, 8.291, 4.862], [-1.592, 8.287, 4.859], [3.191, 5.525, 4.856], [-0.002, 5.523, 4.863], [0.001, 0.004, 4.862], [1.593, 2.763, 4.86], [-0.002, 9.208, 5.516], [-3.185, 9.205, 5.515], [1.596, 6.445, 5.501], [-1.593, 6.45, 5.518], [3.185, 3.685, 5.511], [-0.001, 3.679, 5.519], [1.599, 6.445, 7.431], [3.179, 3.691, 7.445], [-3.173, 9.206, 7.452], [-0.007, 9.212, 7.455], [-0.005, 3.67, 7.46], [-1.593, 6.46, 7.46], [0.007, 5.521, 8.078], [1.591, 8.284, 8.085], [-0.0, 0.021, 8.094], [1.599, 2.755, 8.119], [3.173, 5.521, 8.124], [-1.59, 8.295, 8.147], [0.036, 5.515, 9.992], [-0.016, 0.057, 10.005], [1.578, 8.276, 10.002], [1.604, 2.746, 10.052], [3.138, 5.513, 10.067], [-1.561, 8.313, 10.108], [-0.006, 3.659, 10.625], [-1.584, 6.427, 10.62], [0.042, 9.266, 10.682], [3.168, 3.676, 10.732], [1.567, 6.463, 10.732], [-3.18, 9.196, 10.766], [-1.437, 5.866, 12.428], [0.572, 9.895, 12.46], [-0.2, 3.834, 12.516], [3.172, 3.451, 12.705], [1.496, 1.111, 12.72], [1.312, 6.545, 12.734], [1.371, 4.634, 13.424], [-3.057, 5.717, 13.387], [-0.224, 1.901, 13.458], [-0.498, 7.007, 13.518], [-1.031, 9.998, 13.568], [-2.283, 7.331, 14.393], [0.114, 8.513, 14.497], [2.918, 5.083, 14.592], [0.85, 3.118, 14.668], [0.133, 0.384, 14.968], [0.222, 5.805, 15.027], [-2.218, 4.686, 15.085], [2.674, 1.669, 15.24], [3.127, 3.536, 15.965], [0.742, 7.486, 16.064], [-2.93, 8.264, 16.029], [-0.412, 4.078, 15.96], [-3.467, 6.504, 16.89], [-0.949, 2.4, 16.994], [-1.107, 7.918, 16.908], [1.391, 3.888, 16.999], [3.771, 2.475, 17.637], [1.443, 6.583, 17.659], [1.411, 1.064, 17.652], [-0.965, 5.172, 17.623], [-0.372, 1.392, 18.582], [-2.764, 5.549, 18.521], [-1.586, 9.018, 18.529], [0.795, 4.888, 18.586], [-2.203, 7.296, 19.398], [0.197, 3.158, 19.448], [0.217, 8.626, 19.395], [2.612, 4.49, 19.448], [0.129, 0.346, 20.191], [-2.262, 4.51, 20.176], [2.554, 1.694, 20.182], [0.135, 5.844, 20.193], [3.126, 3.425, 21.083], [0.725, 7.586, 21.038], [-2.846, 8.265, 21.038], [-0.47, 4.138, 21.072]]}, "structure_relaxed_in_r2scan": {"lattice_angstrom": [[4.783, 2.761, 0.0], [-4.783, 8.284, 0.0], [-2.363, -1.775, 36.292]], "species": ["V", "V", "V", "V", "V", "V", "V", "V", "C", "C", "C", "C", "V", "V", "V", "V", "V", "V", "V", "V", "N", "N", "N", "N", "N", "V", "V", "Ga", "Ga", "Ga", "Ga", "N", "N", "N", "N", "N", "N", "Ga", "Ga", "Ga", "Ga", "Ga", "Ga", "Ga", "Ga", "N", "N", "N", "N", "N", "N", "Ga", "Ga", "Ga", "Ga", "Ga", "Ga", "N", "N", "N", "N", "N", "N", "Ga", "Ga", "Ga", "Ga", "Ga", "Ga", "N", "N", "N", "N", "N", "N", "Ga", "Ga", "Ga", "Ga", "Ga", "Ga", "N", "N", "N", "N", "N", "N", "Ga", "Ga", "Ga", "Ga", "Ga", "Ga", "N", "N", "N", "N", "N", "N", "Ga", "Ga", "Ga", "Ga", "Ga", "Ga", "N", "N", "N", "N", "N", "N", "Ga", "Ga", "Ga", "Ga", "Ga", "Ga", "N", "N", "N", "N", "N", "N", "V", "V", "V", "V", "V", "V", "C", "C", "C", "N", "C", "V", "V", "V", "V", "V", "V", "V", "V", "C", "C", "C", "C", "V", "V", "V", "V", "V", "V", "V", "V", "C", "C", "C", "C", "V", "V", "V", "V", "V", "V", "V", "V", "C", "C", "C", "C"], "cartesian_positions_angstrom": [[-3.516, 6.94, -14.363], [-1.14, 8.3, -14.414], [1.318, 4.126, -14.392], [-1.119, 2.842, -14.346], [-1.11, 5.564, -13.646], [1.318, 6.909, -13.609], [3.759, 2.78, -13.613], [1.314, 1.453, -13.567], [-0.527, 7.284, -12.838], [-4.042, 7.993, -12.718], [1.963, 3.164, -12.771], [-1.686, 3.856, -12.695], [0.048, 8.987, -11.958], [0.215, 3.639, -11.902], [-2.284, 7.514, -11.834], [2.665, 4.832, -11.872], [0.077, 6.31, -11.242], [-2.284, 4.865, -11.098], [2.514, 2.112, -11.127], [0.087, 0.56, -11.026], [-0.332, 9.888, -10.246], [-1.56, 6.394, -10.127], [-3.037, 8.947, -10.064], [1.648, 6.22, -10.08], [3.092, 3.743, -10.129], [-1.246, 8.302, -9.888], [1.28, 4.322, -10.019], [-1.573, 6.336, -8.11], [1.558, 0.925, -8.112], [3.194, 3.674, -8.129], [1.585, 6.4, -8.108], [-0.003, 5.49, -7.444], [1.603, 2.735, -7.486], [-1.587, 8.255, -7.54], [-3.176, 5.492, -7.48], [-0.004, 0.021, -7.442], [3.148, 5.48, -7.412], [0.084, 9.274, -8.076], [-0.123, 3.597, -8.185], [1.599, 8.268, -5.502], [-1.592, 8.27, -5.533], [3.189, 5.511, -5.482], [0.004, 5.505, -5.503], [-0.002, 0.004, -5.487], [1.596, 2.757, -5.526], [-0.0, 9.195, -4.891], [-3.177, 9.196, -4.884], [1.593, 6.437, -4.867], [-1.594, 6.438, -4.882], [3.186, 3.671, -4.864], [0.007, 3.669, -4.868], [0.0, 9.204, -2.917], [-3.188, 9.204, -2.917], [1.594, 6.443, -2.917], [-1.594, 6.443, -2.917], [3.188, 3.682, -2.917], [0.0, 3.682, -2.917], [1.594, 8.284, -2.277], [-1.594, 8.284, -2.277], [3.188, 5.522, -2.277], [0.0, 5.522, -2.277], [0.0, 0.0, -2.277], [1.594, 2.761, -2.277], [1.594, 8.284, -0.32], [-1.594, 8.284, -0.32], [3.188, 5.522, -0.32], [0.0, 5.522, -0.32], [0.0, 0.0, -0.32], [1.594, 2.761, -0.32], [0.0, 9.204, 0.32], [-3.188, 9.204, 0.32], [1.594, 6.443, 0.32], [-1.594, 6.443, 0.32], [3.188, 3.682, 0.32], [0.0, 3.682, 0.32], [0.0, 9.204, 2.277], [-3.188, 9.204, 2.277], [1.594, 6.443, 2.277], [-1.594, 6.443, 2.277], [3.188, 3.682, 2.277], [0.0, 3.682, 2.277], [1.594, 8.284, 2.917], [-1.594, 8.284, 2.917], [3.188, 5.522, 2.917], [0.0, 5.522, 2.917], [0.0, 0.0, 2.917], [1.594, 2.761, 2.917], [1.602, 8.292, 4.874], [-1.587, 8.289, 4.87], [3.196, 5.526, 4.868], [0.004, 5.524, 4.875], [0.006, 0.007, 4.874], [1.598, 2.766, 4.872], [0.006, 9.213, 5.505], [-3.179, 9.21, 5.508], [1.604, 6.447, 5.495], [-1.585, 6.452, 5.51], [3.191, 3.688, 5.507], [0.006, 3.682, 5.514], [1.613, 6.447, 7.444], [3.19, 3.698, 7.46], [-3.163, 9.216, 7.462], [0.006, 9.221, 7.46], [0.008, 3.677, 7.475], [-1.576, 6.463, 7.471], [0.022, 5.526, 8.074], [1.604, 8.29, 8.062], [0.012, 0.027, 8.077], [1.61, 2.765, 8.118], [3.191, 5.528, 8.12], [-1.576, 8.303, 8.121], [0.063, 5.518, 10.025], [0.001, 0.081, 10.017], [1.593, 8.285, 10.001], [1.621, 2.762, 10.085], [3.157, 5.519, 10.095], [-1.546, 8.333, 10.104], [0.008, 3.671, 10.654], [-1.568, 6.445, 10.583], [0.064, 9.279, 10.661], [3.192, 3.687, 10.738], [1.593, 6.479, 10.721], [-3.158, 9.208, 10.746], [-1.447, 5.886, 12.4], [0.595, 9.924, 12.459], [-0.202, 3.876, 12.566], [3.21, 3.44, 12.759], [1.474, 1.087, 12.748], [1.231, 6.56, 12.771], [1.383, 4.641, 13.456], [-3.087, 5.723, 13.375], [-0.215, 1.929, 13.485], [-0.532, 7.009, 13.527], [-1.002, 10.03, 13.586], [-2.292, 7.264, 14.413], [0.067, 8.533, 14.488], [2.938, 5.153, 14.609], [0.912, 3.086, 14.688], [0.136, 0.395, 14.986], [0.22, 5.786, 15.025], [-2.275, 4.735, 15.076], [2.689, 1.602, 15.246], [3.054, 3.53, 15.915], [0.693, 7.477, 16.059], [-2.958, 8.228, 16.029], [-0.478, 4.018, 15.907], [-3.516, 6.479, 16.88], [-1.004, 2.376, 16.985], [-1.15, 7.88, 16.897], [1.341, 3.849, 16.983], [3.73, 2.436, 17.596], [1.372, 6.546, 17.649], [1.353, 1.04, 17.635], [-1.026, 5.14, 17.592], [-0.433, 1.351, 18.572], [-2.82, 5.517, 18.511], [-1.639, 8.986, 18.518], [0.727, 4.85, 18.571], [-2.258, 7.264, 19.398], [0.15, 3.119, 19.44], [0.164, 8.596, 19.388], [2.556, 4.455, 19.435], [0.097, 0.304, 20.168], [-2.297, 4.47, 20.148], [2.504, 1.679, 20.161], [0.086, 5.818, 20.173], [3.103, 3.4, 21.07], [0.697, 7.556, 21.014], [-2.868, 8.264, 21.032], [-0.495, 4.11, 21.054]]}}], "notes_on_the_results": {"notes": ["in cell 1 the two interfaces together hold much more N than the semiconductor's formula gives, as the search could add and remove atoms; a real contact with less N to draw on could have another barrier", "the search could add or remove atoms at the chemical potentials given, as if from a reservoir, and the interface energy includes what that gained; had the two crystals been their only source, with pure elements left over, the same cells would give 2.33 J/m², or less if those elements reacted in turn"]}, "run_times": ["structure search with the learned potential PET-MAD, 5 runs (121 to 237 atoms): 694 to 1,130 s each on 16 vCPUs (AMD EPYC).", "r²SCAN relaxation in our DFT code (170 atoms): 223 s on 16 vCPUs (AMD EPYC).", "r²SCAN single point in our DFT code (170 atoms): 2,337 s on 16 vCPUs (AMD EPYC)."]}